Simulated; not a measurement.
{"formula": "SrLaAuGe", "space_group": "F-43m", "property": "plasma frequency and Fermi velocity", "method": {"name": "r²SCAN", "program": "The DFT code and BoltzTraP2 26.3.1", "known_error": "In our tests on 28 metals, its plasma frequencies missed the measured ones by 13% in the median and were mostly too high, most of all in the magnets Fe and FeSn, at 1.7 and 2.6 times the measured."}, "notes": ["BoltzTraP2 interpolated the bands from 2925 irreducible k-points. The sums over the Fermi surface are at 300 K, without spin–orbit coupling. The plasma frequency is Drude's, unscreened. All electrons are taken to have one mean free path λ, which isn't calculated. Correlations that make electrons heavier are left out."], "caution": "Some of these results are doubtful; see the notes after them.", "structure": {"cell": {"a": 7.583}, "sites": [["Sr", "4a", 0, 0, 0], ["La", "4b", 0.5, 0.5, 0.5], ["Au", "4c", 0.25, 0.25, 0.25], ["Ge", "4d", 0.75, 0.75, 0.75]], "relaxed_in": "r²SCAN", "starting_structure": "a calculated one from the Alexandria database"}, "values": {"plasma_frequency_eV": 1.09, "rms_fermi_velocity_1e5_m_per_s": 4.69, "resistivity_times_mean_free_path_1e-16_ohm_m2": 213}, "ground_state": {"method": "r²SCAN", "program": "dft", "energy_above_hull_meV_per_atom": 83, "magnetic_order": "none"}, "notes_on_the_results": {"notes": ["On their own k-mesh, these sums have 0.056 states per eV and atom at the Fermi level.", "In this method it has few carriers, whose number rests on a slight overlap of the bands, so these figures are only rough.", "The remaining notes are on the crystal's structure and ground state.", "The ground state's bands, in r²SCAN, touch or overlap only slightly, and that functional can close a real gap."]}, "run_times": {"this_property": ["r²SCAN single point with band energies, 9 runs (4 atoms, 432 k-points): from 9 s (bands at 72 k-points) to 34 s (bands at 320 k-points) on 4 vCPUs, summing to 3.2 min.", "r²SCAN single point with band energies, 2 runs (4 atoms, 432 k-points): 16 s (bands at 1,059 k-points) and 26 s (bands at 2,925 k-points) on 16 vCPUs (AMD EPYC).", "BoltzTraP2, band interpolation and Boltzmann transport, 6 runs (4 atoms, 3 bands): from 6 s (35 irreducible k-points) to 2.0 min (2,925 irreducible k-points) on 4 vCPUs (AMD EPYC), summing to 2.8 min.", "Together these used 35 vCPU-minutes."]}}